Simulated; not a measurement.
{"material": "amorphous Al₈₂Hf₁₈ oxynitride with 36% N", "family": "amorphous high-κ oxides", "design": {"base": "Al", "second": "Hf", "second_percent": 18, "third": null, "third_percent": 0, "fourth": null, "fourth_percent": 0, "nitrogen": 36}, "nominal_atomic_percent": {"Al": 34.93, "Hf": 7.67, "N": 20.66, "O": 36.74}, "method": "One cell of this glass, which learned potentials quenched from the melt and DFT then relaxed. One cell's values scatter about the glass's. Springs kept the hot anions from pairing. So fast a quench leaves more disorder than a real glass has, and the composition may really crystallise or unmix. VASP then calculated the cells in r²SCAN+rVV10 at one k-point, without spin. A cell counts as relaxed if no force is over 0.15 eV/Å. A learned potential proposes how the ions follow a strain or a field, and directions in which it slides are pinned. That can leave one cell's modulus a fifth too high. The moduli are Voigt's averages, an upper bound. Neighbours are counted within 1.32 times the cation's usual distance to its three nearest anions, and their means are over the cations. The mean bond length averages each kind of bond's median. The formation energy is from the elements' crystals and molecules, whose runs had their own cutoff and k-meshes, with no correction. The electrons' responses are plain r²SCAN's. The spectrum is of independent electrons on a finer mesh, with the empty bands raised by HSE06's shift. Tauc's line is fitted where α is 30,000 to 200,000 per cm, and no gap is given where it ends well below the cells' lowest transitions. The index is at 633 nm, from ε∞ in a finite field, with that spectrum's dispersion.", "check_against_measurements": {"summary": "Against measurements on dense films and bulk glasses of oxides and oxynitrides, this method's mean error, and its root-mean-square error in a change, were: density 1% low and 5% (45 cases); Young's modulus 18% low and 21% (29 cases); index 1% high and 3% (34 cases); dielectric constant κ 3% low and 37% (76 cases); Tauc gap 13% low and 23% (31 cases, and 1 with no value). Over amorphous materials of all sorts, they were 1% high and 2% for 50 bond lengths, and 1% high and 13% for 53 coordination numbers. No formation energy or thermal conductivity was compared.", "properties": {"density": {"bar": "met", "least_change_taken_as_resolved": "12%"}, "Young's modulus": {"bar": "missed, with an error in a change of 21% (23% among films), against a bar of 11% and 64% for predicting no change", "least_change_taken_as_resolved": "26%"}, "refractive index": {"bar": "missed, with an error in a change of 4.1% among films, against a bar of 3.5% and 19% for predicting no change", "least_change_taken_as_resolved": "7%"}, "dielectric constant κ": {"bar": "missed, with an error in a change of 37% (45% among films), against a bar of 15% and 90% for predicting no change", "least_change_taken_as_resolved": "57%"}, "Tauc gap": {"bar": "missed, with an error in a change of 23%, against a bar of 9% and 39% for predicting no change", "least_change_taken_as_resolved": "26%"}, "mean bond length": {"bar": "missed, with an error in a change of 2.7% among films, against a bar of 2% and 22% for predicting no change", "least_change_taken_as_resolved": "4%"}, "mean coordination number": {"bar": "missed, with an error in a change of 13% (15% among films), against a bar of 10% and 69% for predicting no change", "least_change_taken_as_resolved": "17%"}}}, "atoms_in_the_cell": {"Al": 35, "Hf": 8, "N": 21, "O": 37}, "density_g_per_cm3": 4.832, "youngs_modulus_gpa": 168.127, "mean_coordination": 4.698, "mean_bond_length_angstrom": 1.912, "formation_energy_ev_per_atom": -2.518, "bulk_modulus_gpa": 130.318, "shear_modulus_gpa": 65.42, "failures": [], "structure_from_the_learned_potential": {"cubic_cell_side_angstrom": 10.395, "positions_angstrom": {"Al": [[9.22, 6.689, 0.33], [4.552, 4.878, 8.76], [0.1, 3.622, 6.333], [10.196, 3.444, 0.905], [5.248, 0.128, 7.21], [2.125, 6.783, 9.448], [7.345, 4.439, 10.267], [0.167, 5.075, 8.891], [9.266, 1.535, 4.2], [4.142, 0.869, 4.801], [2.971, 2.205, 7.648], [0.992, 0.725, 6.109], [5.339, 5.909, 5.681], [8.322, 1.109, 7.076], [0.604, 2.029, 8.887], [1.887, 9.914, 3.75], [2.956, 6.461, 4.031], [4.39, 7.599, 8.4], [5.715, 0.161, 9.763], [1.652, 8.439, 6.565], [7.698, 6.944, 5.241], [6.303, 9.117, 4.432], [7.635, 4.387, 2.262], [10.329, 4.945, 3.899], [7.58, 3.56, 5.065], [7.702, 5.348, 7.47], [8.81, 0.806, 10.012], [2.814, 5.63, 6.514], [10.119, 6.198, 6.333], [2.059, 7.452, 1.594], [6.008, 2.962, 7.73], [2.684, 9.713, 8.901], [4.716, 3.875, 3.672], [2.274, 4.739, 1.919], [1.369, 1.726, 2.92]], "Hf": [[3.13, 2.152, 0.536], [6.571, 1.447, 2.044], [8.992, 8.478, 8.289], [9.764, 8.751, 3.571], [4.039, 9.41, 1.978], [7.341, 8.529, 0.956], [0.752, 9.916, 1.043], [4.92, 6.303, 1.187]], "N": [[1.502, 3.148, 1.827], [10.289, 0.46, 3.091], [9.14, 7.925, 1.816], [9.498, 4.81, 7.414], [4.529, 6.173, 7.261], [4.059, 6.398, 9.781], [7.298, 0.15, 0.389], [1.187, 2.363, 7.098], [3.915, 5.056, 4.847], [6.891, 5.736, 1.245], [2.4, 0.527, 1.947], [7.926, 7.591, 9.706], [4.683, 9.452, 8.592], [3.66, 7.338, 2.547], [2.288, 8.736, 0.19], [7.438, 2.98, 1.033], [6.544, 4.46, 8.65], [9.487, 3.357, 4.747], [2.383, 1.242, 9.286], [7.031, 5.158, 5.759], [1.201, 8.565, 2.679]], "O": [[0.719, 3.597, 9.701], [8.016, 8.683, 4.64], [5.693, 10.326, 5.526], [9.911, 9.77, 9.708], [4.793, 0.856, 0.774], [1.798, 5.934, 0.72], [9.138, 4.906, 10.246], [4.038, 4.558, 2.156], [7.781, 9.946, 7.645], [5.34, 8.345, 0.763], [2.457, 7.197, 5.562], [3.647, 9.734, 4.019], [2.591, 7.976, 8.111], [10.134, 1.612, 0.483], [1.656, 10.043, 7.383], [9.564, 0.858, 5.846], [6.014, 9.729, 2.792], [1.866, 5.463, 8.117], [0.18, 6.842, 9.5], [1.515, 5.643, 3.248], [9.175, 1.728, 8.516], [1.012, 5.04, 5.658], [7.201, 2.422, 6.457], [7.62, 1.465, 3.71], [4.018, 3.625, 10.038], [5.943, 7.407, 4.852], [8.088, 7.075, 6.992], [4.676, 2.086, 3.618], [0.95, 9.405, 5.166], [4.272, 3.447, 7.519], [5.907, 1.344, 8.416], [2.021, 1.277, 4.578], [9.456, 4.507, 2.348], [0.105, 7.745, 6.999], [9.443, 6.449, 4.635], [6.554, 3.898, 3.577], [3.856, 1.104, 6.553]]}}, "structure_relaxed_by_dft": {"cubic_cell_side_angstrom": 10.384, "positions_angstrom": {"Al": [[9.215, 6.7, 0.334], [4.538, 4.876, 8.74], [0.095, 3.615, 6.335], [10.192, 3.442, 0.911], [5.236, 0.127, 7.198], [2.117, 6.782, 9.433], [7.336, 4.455, 10.267], [0.162, 5.07, 8.889], [9.261, 1.523, 4.195], [4.117, 0.877, 4.792], [2.972, 2.2, 7.651], [1.002, 0.725, 6.108], [5.327, 5.899, 5.673], [8.319, 1.108, 7.064], [0.606, 2.014, 8.883], [1.895, 9.899, 3.748], [2.954, 6.46, 4.018], [4.386, 7.589, 8.385], [5.707, 0.15, 9.757], [1.655, 8.433, 6.563], [7.686, 6.939, 5.232], [6.291, 9.107, 4.427], [7.625, 4.381, 2.269], [10.331, 4.934, 3.898], [7.581, 3.563, 5.071], [7.688, 5.349, 7.463], [8.796, 0.804, 9.992], [2.796, 5.618, 6.5], [10.096, 6.196, 6.322], [2.058, 7.452, 1.582], [6.004, 2.956, 7.733], [2.674, 9.702, 8.902], [4.708, 3.869, 3.653], [2.278, 4.738, 1.906], [1.376, 1.722, 2.917]], "Hf": [[3.123, 2.149, 0.548], [6.543, 1.462, 2.054], [8.998, 8.46, 8.286], [9.769, 8.731, 3.584], [4.03, 9.405, 1.971], [7.324, 8.519, 0.978], [0.727, 9.912, 1.05], [4.913, 6.306, 1.173]], "N": [[1.499, 3.145, 1.828], [10.303, 0.457, 3.094], [9.164, 7.948, 1.799], [9.48, 4.805, 7.405], [4.512, 6.163, 7.248], [4.046, 6.391, 9.765], [7.288, 0.151, 0.391], [1.194, 2.365, 7.092], [3.907, 5.047, 4.834], [6.893, 5.747, 1.27], [2.405, 0.527, 1.954], [7.908, 7.588, 9.701], [4.676, 9.441, 8.585], [3.66, 7.324, 2.531], [2.271, 8.732, 0.19], [7.405, 2.988, 1.032], [6.532, 4.467, 8.645], [9.477, 3.352, 4.748], [2.388, 1.243, 9.277], [7.027, 5.166, 5.746], [1.221, 8.54, 2.697]], "O": [[0.708, 3.586, 9.69], [8.005, 8.671, 4.632], [5.685, 10.323, 5.516], [9.905, 9.767, 9.686], [4.779, 0.847, 0.774], [1.787, 5.934, 0.71], [9.134, 4.918, 10.25], [4.041, 4.547, 2.136], [7.794, 9.933, 7.637], [5.325, 8.336, 0.746], [2.458, 7.194, 5.554], [3.655, 9.72, 4.008], [2.593, 7.97, 8.102], [10.114, 1.602, 0.495], [1.638, 10.033, 7.395], [9.568, 0.862, 5.842], [6.02, 9.692, 2.775], [1.856, 5.457, 8.109], [0.167, 6.851, 9.475], [1.52, 5.624, 3.246], [9.171, 1.727, 8.502], [1.007, 5.033, 5.653], [7.194, 2.42, 6.453], [7.623, 1.426, 3.69], [3.994, 3.624, 10.015], [5.928, 7.401, 4.846], [8.09, 7.07, 6.983], [4.676, 2.073, 3.586], [0.962, 9.404, 5.171], [4.273, 3.435, 7.509], [5.894, 1.339, 8.412], [2.038, 1.28, 4.576], [9.449, 4.483, 2.354], [0.11, 7.736, 6.983], [9.433, 6.449, 4.616], [6.549, 3.868, 3.582], [3.84, 1.093, 6.548]]}}, "run_times": ["melt and quench on the learned potential PET-MAD-S 1.6 (with VASP's single points, to correct its pressure), 6 runs (96 to 101 atoms): 5,353 to 6,834 s each on 4 vCPUs (AMD EPYC).", "r²SCAN+rVV10 relaxation in VASP, 6 runs (96 to 101 atoms): 257 to 430 s each on 16 vCPUs (AMD EPYC, Intel Xeon).", "r²SCAN response to a field in VASP, 4 runs (96 to 101 atoms): 538 to 1,057 s each on 16 vCPUs (AMD EPYC).", "r²SCAN+rVV10 force constants in VASP, 4 runs (96 to 101 atoms): 401 to 855 s each on 16 vCPUs (AMD EPYC, Intel Xeon).", "r²SCAN+rVV10 elastic constants in VASP, 6 runs (96 to 101 atoms): 590 to 1,355 s each on 16 vCPUs (AMD EPYC, Intel Xeon).", "HSE06 levels in VASP, 4 runs (96 to 101 atoms): 133 to 238 s each on 16 vCPUs (AMD EPYC).", "r²SCAN optical spectrum in VASP, 4 runs (96 to 101 atoms): 342 to 1,215 s each on 16 vCPUs (AMD EPYC)."]}